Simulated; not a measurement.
{"formula": "C6H4Cl2N2Ni", "space_group": "Pnma", "property": "orbital make-up of the electronic states", "method": {"name": "r²SCAN+rVV10, with Löwdin's projections of the states", "program": "our DFT code", "known_error": "In our tests on 61 crystals, our DFT code and VASP agreed within 0.05 eV on a centre and 1 point on a share nine times in ten, but another choice of orbitals often changes a share by 10 to 60% of itself, and typically moves a centre by 0.1 eV, or by 0.3 for an early metal's d and 0.7 for a metal's p."}, "notes": ["Our DFT code projects the states on free atoms' orbitals, made orthogonal by Löwdin's method, and our own script averages over energy, so counts and shares are approximate.", "A shell's centre is the mean energy of the middle 80% of its filled states, over all its element's atoms, and its marks are the means around their 10% and 90% points. Its count includes its share of the bonds, so a formally empty shell has one too.", "What a shell has below the lowest energy that is counted, as in the 2s bands of N, O and F, is left out, so its count can be short.", "Energies are from the valence-band top, and states are counted down to −12 eV. A shell may have gaps between its marks, so its centre is a mean and needn't be a level. Weight in a distant band can pull a mark far out, and the centre too.", "The shares of the highest filled and the lowest empty state are means over any states that are degenerate with them. Those within 0.3 eV can differ, since a flatter band nearby can outweigh that state.", "The rest of the states lies in shells that aren't named, such as most elements' outer s, or in no orbital, as between the atoms. Most metals' empty p shells aren't projected on, so their neighbours' counts and shares take in part of that weight.", "The remaining notes are on the crystal's structure and ground state.", "Another structure of this formula may hold other molecules, as an isomer does, and then isn't a form of the same compound.", "Without a U, the gap in r²SCAN+rVV10 of a compound with moments on an open d shell can be several times too narrow.", "r²SCAN+rVV10 can choose the wrong magnetic order, or give one to a crystal that really has none."], "caution": "The crystal's structure or ground state is in some doubt; see the notes after the results.", "values": {"filled_shells": {"Ni 3d": {"electrons_per_atom": 8.3, "centre_eV": -1.71, "lower_mark_eV": -4.1, "upper_mark_eV": -0.4}, "C 2p": {"electrons_per_atom": 2.6, "centre_eV": -5.2, "lower_mark_eV": -9.5, "upper_mark_eV": -1.8}, "N 2p": {"electrons_per_atom": 3.4, "centre_eV": -3.79, "lower_mark_eV": -6.8, "upper_mark_eV": -1.9}, "H 1s": {"electrons_per_atom": 0.7, "centre_eV": -6.12, "lower_mark_eV": -9.8, "upper_mark_eV": -3.6}, "Cl 3p": {"electrons_per_atom": 5.6, "centre_eV": -2.44, "lower_mark_eV": -4.4, "upper_mark_eV": -0.5}}, "shares_within_0.3_eV_of_the_valence_band_top_percent": {"Cl 3p": 50, "Ni 3d": 35, "N 2p": 9, "C 2p": 3, "H 1s": 1, "the rest": 3}, "shares_within_0.3_eV_of_the_conduction_band_bottom_percent": {"Ni 3d": 47, "C 2p": 29, "Cl 3p": 11, "N 2p": 10, "the rest": 3}, "shares_of_the_highest_filled_state_percent": {"Cl 3p": 72, "Ni 3d": 27, "C 2p": 1}, "shares_of_the_lowest_empty_state_percent": {"C 2p": 71, "N 2p": 24, "Ni 3d": 1, "the rest": 4}}, "structure": {"cell": {"a": 15.461, "b": 3.511, "c": 14.072}, "sites": [["Ni", "4c", 0.0092, 0.25, 0.1108], ["C", "4c", 0.0753, 0.25, 0.3078], ["C", "4c", 0.1103, 0.25, 0.4772], ["C", "4c", 0.1371, 0.25, 0.3804], ["C", "4c", 0.183, 0.25, 0.1941], ["C", "4c", 0.225, 0.25, 0.3569], ["C", "4c", 0.2477, 0.25, 0.2618], ["N", "4c", 0.0899, 0.25, 0.5563], ["N", "4c", 0.0986, 0.25, 0.2165], ["H", "4c", 0.0067, 0.25, 0.3237], ["H", "4c", 0.1982, 0.25, 0.119], ["H", "4c", 0.2743, 0.25, 0.4117], ["H", "4c", 0.3147, 0.25, 0.24], ["Cl", "4c", 0.07, 0.25, 0.8188], ["Cl", "4c", 0.4127, 0.25, 0.5261]], "relaxed_in": "r²SCAN+rVV10", "starting_structure": "a measured one from the Crystallography Open Database"}, "ground_state": {"method": "r²SCAN+rVV10", "program": "our DFT code", "energy_above_hull_meV_per_atom": 256, "magnetic_order": "antiferromagnetic", "kind_of_order_is_decided_in_this_method": false}, "notes_on_the_results": {"notes": ["The remaining notes are on the crystal's structure and ground state.", "Another structure of this formula, in space group Amm2, lies 7 meV per atom below the crystal.", "The magnetic order is undecided, since the lowest states are too close to rank with confidence."]}, "run_times": {"this_property": ["Our DFT code, r²SCAN+rVV10 single point with density of states (60 atoms, 63 k-points, 256-point k-mesh for the density of states, spin-polarised): 6.9 min on 16 vCPUs (AMD EPYC)."]}}